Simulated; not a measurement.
{"formula": "SnV2WO8", "space_group": "Cmmm", "property": "band gap and magnetic moments under pressure", "method": {"name": "r²SCAN+U (U = 1 eV on V and 3 eV on W), from cells of slightly less and more volume with the shape and atoms relaxed, at 0 K", "program": "dft", "known_error": "In our tests of r²SCAN on nine mostly stiff crystals without moments, the gap's dE/d ln V was on average 1.0 eV from the measured one and its dE/dP 7 meV per GPa, though a soft crystal's error per GPa can be many times that, and those tests say nothing of a magnet's slopes."}, "notes": ["The slopes leave out spin–orbit coupling, which can change them.", "The remaining notes are on the crystal's structure and ground state.", "In our tests on oxides, the gap in r²SCAN with a U missed measured ones by 0.5 eV on average, and was about as often too wide as too narrow.", "r²SCAN+U can choose the wrong magnetic order, or give one to a crystal that really has none."], "caution": "Some of these results are doubtful; see the notes after them.", "values": {"gap_slope_with_pressure_meV_per_GPa": -15.6, "gap_slope_with_log_volume_eV": 3.42, "least_direct_gap_slope_with_log_volume_eV": 3.42, "log_moment_slope_with_log_volume": 0.29, "hydrostatic_bulk_modulus_GPa": 220}, "structure": {"cell": {"a": 6.482, "b": 6.604, "c": 6.205}, "sites": [["Sn", "2a", 0, 0, 0], ["V", "4l", 0, 0.5, 0.2509], ["W", "2d", 0, 0, 0.5], ["O", "4g", 0.3065, 0, 0], ["O", "4h", 0.2931, 0, 0.5], ["O", "8n", 0, 0.197, 0.269]], "relaxed_in": "r²SCAN+U (U = 1 eV on V and 3 eV on W)", "starting_structure": "a calculated one from the Alexandria database"}, "ground_state": {"method": "r²SCAN+U", "program": "dft", "energy_above_hull_meV_per_atom": 63, "band_gap_eV": 0.41, "band_gap_with_spin_orbit_eV": 0.4, "magnetic_order": "antiferromagnetic"}, "notes_on_the_results": {"notes": ["With 2% less and more volume (steps of 0.02 in ln V), and the shape and atoms relaxed, in the same magnetic order, the pressure changes by +4.61 and −4.18 GPa, which is a bulk modulus of 220 GPa. Each 1% of volume changes a by 0.33%, b by 0.43% and c by 0.24%.", "The r²SCAN+U gap changes by −69 meV when squeezed and by +68 meV when stretched, so dE/d ln V is 3.42 eV and dE/dP is −15.6 meV per GPa.", "The gap stays direct, so the least direct gap has nearly the same slope.", "The integral of the spin density's size, which is 0.33 μB per atom, changes by −0.60% when squeezed and by +0.58% when stretched, so d ln m/d ln V is 0.29.", "Its elastic constants didn't settle whether the structure is mechanically stable, and these results are for it with its symmetry kept."]}, "run_times": {"this_property": ["r²SCAN+U relaxation in a fixed cell, 6 runs (24 atoms, 150 k-points, spin-polarised): from 20 s (1 step) to 99 s (5 steps) on 16 vCPUs, summing to 5.7 min.", "r²SCAN+U single point with band energies, 3 runs (24 atoms, 150 k-points, bands at 42 k-points, spin-polarised): 15 to 41 s each on 16 vCPUs, summing to 73 s.", "Together these used 1.9 vCPU-hours."]}}